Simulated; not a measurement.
{"formula": "C8H11Br3Ti", "space_group": "P-1", "property": "electric field gradients and quadrupole couplings", "method": {"name": "r²SCAN+rVV10", "program": "dft", "known_error": "In our tests on 74 crystals, 83 quadrupole couplings of various elements lay typically 10% from the measured ones, and within 25% four times in five, though small ones can be far off."}, "notes": ["The gradients are for atoms at rest. Vzz is the tensor's principal value of largest size. A coupling is the size of eQVzz/h, for the isotope's tabulated quadrupole moment Q (Stone, IAEA, INDC(NDS)-0833, 2021). A site's number counts its element's sites in the structure's order.", "Our tests had no ²H. Where water or a CH₃, NH₃ or NH₄ group turns, a measured coupling is an average, and can be far smaller.", "The remaining notes are on the crystal's structure and ground state.", "In a crystal of molecules, the gap in r²SCAN+rVV10 was typically 35 to 45% narrower than by G₀W₀ in our tests."], "structure": {"cell": {"a": 6.742, "b": 8.427, "c": 10.985, "alpha": 93.53, "beta": 95, "gamma": 113.28}, "sites": [["Ti", "2i", 0.0486, 0.1962, 0.2169], ["C", "2i", 0.1894, 0.5219, 0.7393], ["C", "2i", 0.2341, 0.7073, 0.7739], ["C", "2i", 0.2492, 0.7867, 0.8939], ["C", "2i", 0.2727, 0.8384, 0.6919], ["C", "2i", 0.2913, 0.8157, 0.5587], ["C", "2i", 0.2941, 0.9642, 0.8863], ["C", "2i", 0.3112, 0.9977, 0.7618], ["C", "2i", 0.3735, 0.1707, 0.715], ["H", "2i", 0.0647, 0.4648, 0.6604], ["H", "2i", 0.138, 0.445, 0.8159], ["H", "2i", 0.2043, 0.6806, 0.5203], ["H", "2i", 0.2252, 0.7207, 0.976], ["H", "2i", 0.2303, 0.8959, 0.5056], ["H", "2i", 0.2735, 0.1665, 0.6302], ["H", "2i", 0.3086, 0.0587, 0.9615], ["H", "2i", 0.3375, 0.5119, 0.7135], ["H", "2i", 0.3608, 0.2643, 0.7835], ["H", "2i", 0.4629, 0.8534, 0.5467], ["H", "2i", 0.4573, 0.7812, 0.3045], ["Br", "2i", 0.1455, 0.9518, 0.2061], ["Br", "2i", 0.2416, 0.3513, 0.4104], ["Br", "2i", 0.2592, 0.3781, 0.0749]], "relaxed_in": "r²SCAN+rVV10", "starting_structure": "a measured one from the Crystallography Open Database"}, "values": {"sites": {"Ti": {"Vzz_1e21_V_per_m2": -1.14, "asymmetry": 0.51, "isotope": "49Ti", "quadrupole_coupling_size_MHz": 6.79, "highest_NQR_line_MHz": 1.41}, "C1": {"Vzz_1e21_V_per_m2": 1.02, "asymmetry": 0.28}, "C2": {"Vzz_1e21_V_per_m2": 2.71, "asymmetry": 0.1}, "C3": {"Vzz_1e21_V_per_m2": 2.58, "asymmetry": 0.22}, "C4": {"Vzz_1e21_V_per_m2": 2.66, "asymmetry": 0.07}, "C5": {"Vzz_1e21_V_per_m2": 0.9, "asymmetry": 0.28}, "C6": {"Vzz_1e21_V_per_m2": 2.44, "asymmetry": 0.23}, "C7": {"Vzz_1e21_V_per_m2": 2.78, "asymmetry": 0.08}, "C8": {"Vzz_1e21_V_per_m2": 0.98, "asymmetry": 0.34}, "H1": {"Vzz_1e21_V_per_m2": 2.8, "asymmetry": 0.03, "isotope": "2H", "quadrupole_coupling_size_MHz": 0.193, "highest_NQR_line_MHz": 0.147}, "H2": {"Vzz_1e21_V_per_m2": 2.79, "asymmetry": 0.04, "isotope": "2H", "quadrupole_coupling_size_MHz": 0.193, "highest_NQR_line_MHz": 0.146}, "H3": {"Vzz_1e21_V_per_m2": 2.81, "asymmetry": 0.04, "isotope": "2H", "quadrupole_coupling_size_MHz": 0.194, "highest_NQR_line_MHz": 0.147}, "H4": {"Vzz_1e21_V_per_m2": 2.92, "asymmetry": 0.05, "isotope": "2H", "quadrupole_coupling_size_MHz": 0.202, "highest_NQR_line_MHz": 0.154}, "H5": {"Vzz_1e21_V_per_m2": 2.79, "asymmetry": 0.03, "isotope": "2H", "quadrupole_coupling_size_MHz": 0.193, "highest_NQR_line_MHz": 0.146}, "H6": {"Vzz_1e21_V_per_m2": 2.78, "asymmetry": 0.03, "isotope": "2H", "quadrupole_coupling_size_MHz": 0.192, "highest_NQR_line_MHz": 0.146}, "H7": {"Vzz_1e21_V_per_m2": 2.88, "asymmetry": 0.05, "isotope": "2H", "quadrupole_coupling_size_MHz": 0.199, "highest_NQR_line_MHz": 0.152}, "H8": {"Vzz_1e21_V_per_m2": 2.74, "asymmetry": 0.04, "isotope": "2H", "quadrupole_coupling_size_MHz": 0.19, "highest_NQR_line_MHz": 0.144}, "H9": {"Vzz_1e21_V_per_m2": 2.81, "asymmetry": 0.04, "isotope": "2H", "quadrupole_coupling_size_MHz": 0.194, "highest_NQR_line_MHz": 0.148}, "H10": {"Vzz_1e21_V_per_m2": 2.76, "asymmetry": 0.03, "isotope": "2H", "quadrupole_coupling_size_MHz": 0.191, "highest_NQR_line_MHz": 0.144}, "H11": {"Vzz_1e21_V_per_m2": 2.75, "asymmetry": 0.02, "isotope": "2H", "quadrupole_coupling_size_MHz": 0.19, "highest_NQR_line_MHz": 0.144}, "Br1": {"Vzz_1e21_V_per_m2": 15.9, "asymmetry": 0.76, "Vzz_axis": "towards a neighbouring Ti", "isotope": "79Br", "quadrupole_coupling_size_MHz": 119, "highest_NQR_line_MHz": 64.9}, "Br2": {"Vzz_1e21_V_per_m2": 16.3, "asymmetry": 0.64, "Vzz_axis": "towards a neighbouring Ti", "isotope": "79Br", "quadrupole_coupling_size_MHz": 122, "highest_NQR_line_MHz": 64.8}, "Br3": {"Vzz_1e21_V_per_m2": 16.3, "asymmetry": 0.62, "Vzz_axis": "towards a neighbouring Ti", "isotope": "79Br", "quadrupole_coupling_size_MHz": 122, "highest_NQR_line_MHz": 64.8}}}, "ground_state": {"method": "r²SCAN+rVV10", "program": "dft", "energy_above_hull_meV_per_atom": 53, "magnetic_order": "none"}, "notes_on_the_results": {"notes": ["By Löwdin's projections, Br1's p orbital along the axis of Vzz holds 1.68 electrons, and the two across it 1.86 each on average; Br2's p orbital along the axis of Vzz holds 1.67 electrons, and the two across it 1.86 each on average; Br3's p orbital along the axis of Vzz holds 1.67 electrons, and the two across it 1.86 each on average. These counts move charge from anions to cations, so they compare only between sites with like neighbours, and to about 0.03 electron. In our tests an imbalance of under 0.2 electron followed the gradient poorly."]}, "run_times": {"this_property": ["r²SCAN+rVV10 single point with electric field gradients (46 atoms, 80 k-points): 26 s on 16 vCPUs (AMD EPYC).", "r²SCAN+rVV10 single point (46 atoms, 80 k-points): 40 s on 16 vCPUs (AMD EPYC).", "Together these used 18 vCPU-minutes."]}}